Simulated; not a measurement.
{"material": "amorphous SiO₂/largely crystalline HfO₂ with an oxide layer of 50% Po and 50% Th", "family": "dipole layers between amorphous silica and largely crystalline hafnia", "design": {"dopant": "Th", "codopant": "Po", "share": 50}, "added_cations_1e14_per_cm2": {"Po": 3.63, "Th": 3.63}, "method": "Learned potentials made this structure. NEP89 quenched the two films, and PET-MAD relaxed them, and then, with every mass set to 25 u, melted the middle of the stack at 5000 K, held it at 3200 K for 4.5 ps, cooled it to 1400 K in 9 ps and then to 100 K, and relaxed it. r²SCAN at 500 eV (PAW, Γ point, dipole correction) then relaxed it for up to 12 steps, towards 0.12 eV/Å. Atoms tagged 0 stayed where the potentials put them, and those tagged 2 moved as one body. The undoped stacks' and crystalline oxides' values were calculated beforehand in the DFT code, with the same PAW files. A threshold shift is the vacuum step of a blank, which is the same stack with a layer of HfO₂, less this stack's.", "check_against_measurements": "This method missed its check: for six elements, differences between mean shifts were 0.32 V off, where 0.25 was allowed and predicting no change gives 0.44. That supports a large change's direction, and not its size. The other quantities are unchecked. No measured shift was compared for Po. No measured shift was compared for Th.", "limits": "There is no silicon channel, gate metal or fixed charge, and the layer was put at the interface by hand. The potentials have no explicit long-range electrostatics. PET-MAD's energies favour large dipoles more than r²SCAN's do, so it probably exaggerates differences between layers. The slab's free faces can set its gap. The melt's height is fixed by an assumed volume for each oxide, which the added thickness mostly repeats.", "note": "This is one small glass. Its step scatters from glass to glass by 0.6 to 1.2 V, depending on the layer, so only the mean of many is a prediction. A state's shares are as the DFT code divides it among the atoms, and another division would give other shares.", "zero_of_the_shifts": "The blank only adds HfO₂ to HfO₂, which should shift nothing, yet its vacuum step lies 0.26 ± 0.05 V from that of the stack with no layer, for an unknown cause. So the zero of these shifts is unsure by about that much, and those from the blank were mostly more negative than the measured ones.", "threshold_shift_of_all_cells_V": {"mean": -0.834, "standard_error": 0.07, "cells": 127, "mean_from_the_stack_with_no_layer": -0.569}, "r2SCAN": {"vacuum_step_hafnia_less_silica_eV": 1.593, "slab_gap_eV": 1.646, "highest_filled_state_shares": {"O": 0.95, "Si": 0.0, "Hf": 0.05, "Th": 0.0, "Po": 0.0}, "lowest_empty_state_shares": {"O": 0.51, "Si": 0.05, "Hf": 0.0, "Th": 0.0, "Po": 0.44}, "threshold_shift_V": -3.181, "largest_force_left_eV_per_angstrom": 0.224, "dopants": {"Po": {"effective_coordination_number": 3.3, "oxygen_bond_angstrom": 2.039, "share_of_its_oxygens_on_Si": 0.38, "share_of_its_oxygens_on_Hf": 0.31}, "Th": {"effective_coordination_number": 5.87, "oxygen_bond_angstrom": 2.362, "share_of_its_oxygens_on_Si": 0.15, "share_of_its_oxygens_on_Hf": 0.7}}, "Si_O_Si_bridges": 42, "oxygens_on_one_Si": 12, "O_O_bonds": 0}, "structure_from_the_learned_potentials": {"cell_angstrom": [10.5, 10.5, 30.0], "elements": "O Si O O Si O O O O O O O Si Si O O Si Si O O Si O O O O O O Si Si O Si Si O Si Si Si O Si O O O Si Si O O O O O Si Si O O Si Si O O O O O O Si O O O O Si O O O O Si O O O O Hf O O Hf O O O O O O O Hf O O O O O O Hf O O O O Hf O O O Hf Hf O O Hf Hf O O O O O O O O Hf O Hf O Hf Hf O Hf O Hf O Hf O Hf Hf O Hf O O Hf O Hf Hf O O Hf O Hf O O O Th O Po Po Th O O O O O Th Po O O O O O O O Th Po", "tags": "111010100010011100000100100111111011000101011111000100100001010010110010122222112211112221212122112212111122211111121222122221212111212122211211111111111111111111111111", "positions_angstrom": [[2.193, 5.231, 10.242], [5.234, 2.902, 16.93], [0.041, 1.405, 10.48], [10.174, 3.996, 5.36], [6.904, 2.073, 11.893], [6.128, 1.006, 5.838], [6.006, 1.63, 10.504], [4.032, 7.667, 8.461], [0.287, 7.834, 7.676], [8.171, 8.088, 8.025], [3.992, 4.581, 13.336], [9.475, 1.37, 5.751], [5.433, 10.312, 6.732], [3.189, 4.113, 9.7], [9.65, 8.543, 10.075], [8.27, 7.048, 11.977], [9.619, 8.668, 8.425], [2.504, 10.096, 6.993], [2.319, 4.42, 5.738], [2.261, 8.677, 6.191], [0.765, 8.012, 6.131], [6.703, 7.055, 9.966], [1.303, 0.606, 6.621], [10.314, 9.224, 5.52], [0.048, 6.335, 11.203], [5.412, 8.695, 6.414], [7.575, 3.194, 5.662], [1.665, 6.461, 11.127], [6.117, 9.954, 12.985], [4.526, 4.197, 10.634], [6.711, 7.179, 11.556], [9.232, 2.292, 10.191], [9.902, 3.775, 9.886], [4.936, 7.294, 7.157], [5.064, 4.525, 12.176], [1.298, 2.111, 11.236], [6.409, 2.52, 7.964], [6.594, 1.3, 9.025], [6.242, 6.45, 7.604], [2.415, 2.677, 10.09], [8.523, 5.543, 8.584], [9.706, 7.707, 11.501], [10.264, 0.127, 6.405], [8.195, 1.354, 9.351], [2.271, 6.717, 12.585], [2.083, 0.791, 11.867], [0.312, 0.323, 16.175], [8.348, 2.678, 11.514], [9.132, 2.937, 6.068], [0.816, 5.0, 5.992], [6.099, 10.469, 8.215], [1.865, 7.724, 10.099], [6.217, 2.586, 6.339], [9.75, 4.507, 8.457], [9.177, 2.614, 14.702], [9.269, 3.171, 7.672], [0.504, 5.069, 7.59], [4.152, 6.164, 6.28], [0.719, 6.55, 5.428], [3.922, 9.066, 10.668], [3.755, 4.588, 6.511], [6.05, 3.25, 12.539], [2.544, 9.824, 8.586], [3.454, 4.271, 8.075], [6.354, 9.548, 14.484], [7.463, 6.754, 8.597], [7.151, 0.676, 12.627], [10.197, 8.439, 12.849], [3.888, 0.28, 6.591], [4.923, 3.544, 6.012], [3.063, 8.498, 9.414], [9.679, 10.195, 7.867], [1.27, 9.999, 20.221], [2.8, 2.534, 22.62], [0.074, 2.525, 22.815], [4.204, 7.775, 23.11], [2.832, 0.777, 24.571], [8.084, 0.777, 24.572], [8.4, 5.853, 20.34], [4.072, 7.869, 14.12], [0.068, 6.022, 22.819], [8.078, 4.276, 24.586], [2.123, 4.463, 19.578], [7.45, 6.934, 18.804], [3.722, 3.141, 16.344], [1.767, 7.672, 15.308], [9.451, 4.272, 23.111], [2.828, 4.274, 24.581], [0.393, 0.77, 24.63], [9.488, 4.314, 21.09], [2.791, 6.02, 22.623], [10.267, 8.478, 18.546], [8.041, 6.02, 22.625], [6.027, 6.047, 17.538], [8.05, 2.536, 22.625], [0.074, 9.52, 22.811], [7.112, 4.146, 20.262], [0.472, 2.804, 16.936], [1.541, 2.525, 24.203], [8.08, 7.773, 24.576], [5.952, 1.516, 16.475], [5.639, 7.78, 24.64], [8.386, 8.504, 17.738], [1.314, 7.797, 17.419], [8.08, 10.376, 16.808], [0.929, 3.147, 12.353], [4.204, 4.276, 23.11], [6.792, 2.528, 24.207], [5.32, 9.525, 22.818], [9.361, 7.602, 20.987], [9.496, 0.836, 21.042], [5.4, 9.777, 18.227], [6.107, 4.262, 16.723], [1.526, 5.775, 17.112], [5.279, 2.542, 18.569], [0.389, 7.773, 24.635], [5.627, 2.813, 20.502], [5.644, 0.776, 24.633], [9.456, 7.771, 23.107], [5.637, 4.276, 24.639], [8.84, 2.552, 20.249], [4.21, 0.778, 23.107], [2.828, 7.773, 24.578], [6.788, 6.025, 24.211], [5.325, 2.529, 22.818], [9.348, 1.57, 16.413], [5.317, 6.028, 22.824], [9.872, 9.463, 20.366], [2.798, 9.524, 22.622], [3.383, 6.053, 20.259], [0.608, 4.334, 18.241], [4.049, 4.061, 21.016], [1.54, 9.52, 24.203], [9.509, 5.28, 18.746], [8.05, 9.523, 22.623], [2.286, 2.589, 20.417], [0.386, 4.272, 24.637], [9.461, 0.772, 23.105], [6.79, 9.525, 24.205], [4.1, 1.162, 20.939], [2.292, 7.355, 19.17], [1.536, 6.02, 24.207], [4.868, 5.783, 19.056], [6.828, 0.731, 18.295], [8.145, 9.771, 19.269], [4.136, 7.783, 21.005], [6.297, 8.673, 12.0], [4.832, 9.036, 16.072], [0.388, 2.675, 19.709], [2.324, 8.768, 13.676], [9.883, 4.136, 13.574], [3.328, 9.614, 19.861], [8.735, 5.7, 14.686], [9.762, 7.931, 16.24], [7.004, 1.417, 20.242], [5.902, 5.929, 12.159], [2.68, 1.478, 18.825], [2.954, 5.537, 15.06], [3.846, 0.589, 10.88], [7.041, 7.612, 16.325], [4.652, 0.169, 12.683], [1.004, 4.624, 14.605], [4.449, 6.771, 16.522], [2.662, 9.365, 17.5], [3.137, 10.296, 15.036], [8.52, 2.141, 18.219], [2.24, 1.199, 16.667], [8.576, 7.667, 14.621]]}, "structure_after_r2SCAN": {"cell_angstrom": [10.5, 10.5, 30.0], "elements": "O Si O O Si O O O O O O O Si Si O O Si Si O O Si O O O O O O Si Si O Si Si O Si Si Si O Si O O O Si Si O O O O O Si Si O O Si Si O O O O O O Si O O O O Si O O O O Si O O O O Hf O O Hf O O O O O O O Hf O O O O O O Hf O O O O Hf O O O Hf Hf O O Hf Hf O O O O O O O O Hf O Hf O Hf Hf O Hf O Hf O Hf O Hf Hf O Hf O O Hf O Hf Hf O O Hf O Hf O O O Th O Po Po Th O O O O O Th Po O O O O O O O Th Po", "tags": "111010100010011100000100100111111011000101011111000100100001010010110010122222112211112221212122112212111122211111121222122221212111212122211211111111111111111111111111", "positions_angstrom": [[2.126, 5.191, 10.214], [5.28, 2.943, 16.924], [0.076, 1.396, 10.41], [10.174, 3.996, 5.36], [6.91, 2.104, 11.879], [6.128, 1.006, 5.838], [5.997, 1.647, 10.487], [4.032, 7.667, 8.461], [0.287, 7.834, 7.676], [8.171, 8.088, 8.025], [3.971, 4.571, 13.331], [9.475, 1.37, 5.751], [5.433, 10.312, 6.732], [3.182, 4.118, 9.708], [9.648, 8.552, 10.06], [8.256, 7.077, 11.954], [9.619, 8.668, 8.425], [2.504, 10.096, 6.993], [2.319, 4.42, 5.738], [2.261, 8.677, 6.191], [0.765, 8.012, 6.131], [6.688, 7.04, 9.952], [1.303, 0.606, 6.621], [10.314, 9.224, 5.52], [0.022, 6.348, 11.183], [5.412, 8.695, 6.414], [7.575, 3.194, 5.662], [1.64, 6.458, 11.092], [6.153, 9.952, 12.958], [4.52, 4.256, 10.624], [6.706, 7.2, 11.546], [9.252, 2.277, 10.186], [9.907, 3.767, 9.872], [4.936, 7.294, 7.157], [5.044, 4.565, 12.186], [1.328, 2.099, 11.197], [6.409, 2.52, 7.964], [6.594, 1.3, 9.025], [6.242, 6.45, 7.604], [2.467, 2.652, 10.058], [8.523, 5.543, 8.584], [9.7, 7.73, 11.511], [10.264, 0.127, 6.405], [8.196, 1.35, 9.338], [2.304, 6.772, 12.492], [2.122, 0.782, 11.82], [0.371, 0.331, 16.15], [8.362, 2.676, 11.49], [9.132, 2.937, 6.068], [0.816, 5.0, 5.992], [6.099, 10.469, 8.215], [1.817, 7.666, 9.982], [6.217, 2.586, 6.339], [9.75, 4.507, 8.457], [9.195, 2.649, 14.697], [9.269, 3.171, 7.672], [0.504, 5.069, 7.59], [4.152, 6.164, 6.28], [0.719, 6.55, 5.428], [3.837, 9.032, 10.691], [3.755, 4.588, 6.511], [6.058, 3.291, 12.492], [2.544, 9.824, 8.586], [3.454, 4.271, 8.075], [6.449, 9.51, 14.427], [7.463, 6.754, 8.597], [7.155, 0.694, 12.581], [10.205, 8.477, 12.821], [3.888, 0.28, 6.591], [4.923, 3.544, 6.012], [3.031, 8.477, 9.405], [9.679, 10.195, 7.867], [1.374, 10.105, 20.169], [2.917, 2.604, 22.581], [0.192, 2.595, 22.776], [4.322, 7.845, 23.071], [2.95, 0.846, 24.532], [8.201, 0.847, 24.532], [8.512, 5.926, 20.337], [4.167, 7.891, 14.094], [0.185, 6.092, 22.78], [8.195, 4.346, 24.547], [2.174, 4.529, 19.604], [7.526, 6.977, 18.791], [3.767, 3.257, 16.351], [1.861, 7.652, 15.333], [9.568, 4.342, 23.071], [2.945, 4.344, 24.542], [0.511, 0.84, 24.591], [9.594, 4.38, 21.043], [2.909, 6.089, 22.584], [10.357, 8.567, 18.526], [8.159, 6.09, 22.586], [6.122, 6.055, 17.56], [8.168, 2.606, 22.586], [0.192, 9.59, 22.772], [7.207, 4.213, 20.225], [0.534, 2.822, 16.913], [1.659, 2.594, 24.164], [8.198, 7.843, 24.537], [5.899, 1.516, 16.446], [5.757, 7.85, 24.601], [8.475, 8.551, 17.763], [1.412, 7.84, 17.461], [8.129, 10.402, 16.778], [0.916, 3.12, 12.296], [4.321, 4.346, 23.071], [6.91, 2.598, 24.168], [5.438, 9.594, 22.779], [9.492, 7.661, 20.94], [9.59, 0.906, 21.004], [5.492, 9.796, 18.216], [6.176, 4.288, 16.679], [1.652, 5.789, 17.114], [5.391, 2.609, 18.549], [0.507, 7.843, 24.596], [5.734, 2.884, 20.491], [5.761, 0.846, 24.594], [9.573, 7.841, 23.068], [5.754, 4.346, 24.6], [8.928, 2.611, 20.234], [4.327, 0.848, 23.067], [2.946, 7.843, 24.538], [6.905, 6.095, 24.171], [5.442, 2.599, 22.778], [9.418, 1.592, 16.403], [5.435, 6.098, 22.785], [9.986, 9.543, 20.363], [2.916, 9.593, 22.583], [3.456, 6.093, 20.277], [0.682, 4.353, 18.258], [4.144, 4.117, 20.973], [1.658, 9.59, 24.163], [9.616, 5.361, 18.699], [8.168, 9.593, 22.584], [2.378, 2.645, 20.411], [0.504, 4.342, 24.597], [9.578, 0.842, 23.066], [6.908, 9.595, 24.165], [4.182, 1.22, 20.895], [2.355, 7.398, 19.189], [1.654, 6.09, 24.168], [4.916, 5.803, 19.019], [6.897, 0.779, 18.295], [8.233, 9.83, 19.255], [4.25, 7.824, 20.96], [6.288, 8.724, 11.896], [4.927, 9.065, 16.095], [0.467, 2.726, 19.661], [2.425, 8.746, 13.75], [9.954, 4.18, 13.619], [3.448, 9.669, 19.885], [8.817, 5.726, 14.633], [9.838, 7.924, 16.237], [7.083, 1.468, 20.221], [5.886, 5.968, 12.164], [2.788, 1.599, 18.773], [3.04, 5.491, 15.208], [3.87, 0.525, 10.9], [7.126, 7.637, 16.302], [4.672, 0.161, 12.675], [1.088, 4.589, 14.614], [4.563, 6.819, 16.523], [2.757, 9.407, 17.493], [3.215, 10.298, 15.013], [8.579, 2.165, 18.186], [2.295, 1.231, 16.665], [8.624, 7.693, 14.68]]}, "run_times": ["melt and quench of 2 cells with the learned potential PET-MAD, 64 runs (168 atoms): 4,283 to 6,099 s each on 4 vCPUs (AMD EPYC).", "r²SCAN relaxation, 128 runs (168 atoms): 510 to 3,477 s each on 16 vCPUs (AMD EPYC, Intel Xeon).", "HSE06 single point, 4 runs (168 atoms): 760 to 1,526 s each on 16 vCPUs (AMD EPYC, Intel Xeon)."]}